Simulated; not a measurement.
{"formula": "LaCoSn2", "space_group": "Cmcm", "property": "Mössbauer parameters", "of": {"nucleus": "119Sn"}, "method": {"name": "r²SCAN", "program": "dft", "known_error": "In our tests its isomer shifts missed 27 measured ones by 0.12 mm/s on average, and its splittings were typically a quarter off, and too large for tin(II)."}, "notes": ["The parameters are for atoms at rest. Velocities are for the γ ray of 23.87 keV. The splitting has the sign of eQVzz, for the excited level's tabulated quadrupole moment Q of −132 mb (Stone, IAEA, INDC(NDS)-0833, 2021). A site's number counts its element's sites in the structure's order.", "The hyperfine field rests on the calculated magnetic order, leaves out its orbital and dipolar parts, and isn't given as a value. At Sb in Pd₂MnSb it was 15% too large (Phys. Rev. C 13, OSTI 7362589).", "The isomer shift is against CaSnO₃ or SnO₂, from the density at the nucleus by a straight line that is fitted to the measured shifts of 27 sites. How well it ranks similar crystals hasn't been tested.", "Spin–orbit coupling is left out, which can move the gradients at and beside Sn. In our tests it moved some heavy elements' by next to nothing, and Bi's in Bi₂Se₃ by over half.", "The gradients are those of the magnetic state, whose order, uneven filling of the orbitals or slight distortion can give a site a gradient or an asymmetry that the structure's symmetry forbids.", "The remaining notes are on the crystal's structure and ground state.", "r²SCAN puts the magnetic metals Cr, Fe and Co too low in energy beside many of their compounds, so one that has been made can seem unstable, most of all where that element is among its competing phases.", "r²SCAN can give a metal moments that are too large, or that the real one lacks, and can choose the wrong order."], "caution": "The crystal's structure or ground state is in some doubt; see the notes after the results.", "structure": {"cell": {"a": 4.561, "b": 17.299, "c": 9.504}, "sites": [["La", "4a", 0, 0, 0], ["La", "4c", 0, 0.2058, 0.25], ["Co", "8f", 0, 0.3552, 0.5031], ["Sn", "4c", 0, 0.4094, 0.25], ["Sn", "4c", 0, 0.5763, 0.25], ["Sn", "8f", 0, 0.1961, 0.5854]], "relaxed_in": "r²SCAN", "starting_structure": "a guess, made by putting other elements into another crystal's structure, and relaxing or resizing it with learned potentials"}, "values": {"sites": {"Sn1": {"isomer_shift_mm_per_s": 1.98, "quadrupole_splitting_mm_per_s": 1.78, "Vzz_1e21_V_per_m2": -20.3, "asymmetry": 0.58, "Vzz_axis": "along c", "contact_hyperfine_field_T": null}, "Sn2": {"isomer_shift_mm_per_s": 1.88, "quadrupole_splitting_mm_per_s": -1.2, "Vzz_1e21_V_per_m2": 13.6, "asymmetry": 0.64, "Vzz_axis": "along b (towards a neighbouring Sn)", "contact_hyperfine_field_T": null}, "Sn3": {"isomer_shift_mm_per_s": 1.97, "quadrupole_splitting_mm_per_s": -1.67, "Vzz_1e21_V_per_m2": 20.0, "asymmetry": 0.19, "Vzz_axis": "at 90° to its shortest bond (to Co)", "contact_hyperfine_field_T": null}}, "mean_isomer_shift_mm_per_s": 1.95}, "ground_state": {"method": "r²SCAN", "program": "dft", "energy_above_hull_meV_per_atom": 86, "magnetic_order": "antiferromagnetic"}, "notes_on_the_results": {"notes": ["At Sn1 the calculation gives a contact hyperfine field of size 10.5 T.", "At Sn2 the calculation gives a contact hyperfine field of size 8.3 T.", "At Sn3 the calculation gives a contact hyperfine field of size 3.7 T.", "By Löwdin's projections, Sn1's valence shell holds 1.44 s and 2.79 p electrons, of which the p orbital along the axis of Vzz holds 1.08 electrons, and the two across it 0.85 each on average; Sn2's valence shell holds 1.38 s and 3.04 p electrons, of which the p orbital along the axis of Vzz holds 0.87 electrons, and the two across it 1.08 each on average; Sn3's valence shell holds 1.40 s and 2.79 p electrons, of which the p orbital along the axis of Vzz holds 0.80 electrons, and the two across it 1.00 each on average. These counts move charge from anions to cations, so they compare only between sites with like neighbours, and to about 0.03 electron. In our tests such counts followed large changes of a gradient, but not always those of about 10%. In a few test crystals an s electron was worth about +3.6 mm/s of shift, and a p electron −0.4.", "The remaining notes are on the crystal's structure and ground state.", "Another structure of this formula, one built by analogy with a form of LaNiSn₂, in space group Cmcm too but with its atoms arranged differently, lies 61 meV per atom below the crystal.", "In its magnetic order, a distortion shifts atoms by up to 0.03 Å, which is averaged out in the structure that is given."]}, "run_times": {"this_property": ["r²SCAN single point with electric field gradients, 2 runs (32 atoms, spin-polarised): 1.7 min (72 k-points) and 2.4 min (144 k-points) on 16 vCPUs (AMD EPYC).", "r²SCAN single point (32 atoms, 126 k-points, spin-polarised): 3.5 min on 16 vCPUs (AMD EPYC).", "Together these used 2.0 vCPU-hours."]}}